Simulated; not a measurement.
{"property": "binding energies and charge levels of a defect pair", "host": "wurtzite GaN", "formula": "GaN", "space_group": "P6_3mc", "defect": "Ca on a site of Ga next to Mg on a site of Ga", "symbol": "Ca_Ga–Mg_Ga", "method": "The defects' values and the gaps are calculated by DFT, and not measured. The main ones are the hybrid HSE06's, with r²SCAN's beside them where those were obtained. The program is the DFT code (and for some runs version 0.2.0), a plane-wave PAW code, at 420 eV, with one mean-value k-point in each supercell. In every functional the cell is held at r²SCAN's lattice, and the host's sites and the distances between them are r²SCAN's. At each charge r²SCAN relaxed many starts in the small cell (sites, bonds made or broken, spins and random moves), and the best of those in the main cell. HSE06 then relaxed the best few at the charges that might be stable, with further starts where a carrier might settle on one atom. Charged cells have Kumagai and Oba's correction (Phys. Rev. B 89, 195205), by our own code, with the static permittivity. Band edges are the perfect crystal's in the same functional, a hybrid's from a coarse mesh plus r²SCAN's change to a fine one, and they aren't shifted to the measured gap. As a check of the size, r²SCAN's lowest structures were relaxed again in the large cell. There is no spin–orbit coupling, dispersion term or vibrational energy. Each run's spin is collinear and fixed. Open shells with no net spin were tried only on dangling bonds in a covalent crystal, or where some moments had turned over by themselves. Holes on separate anions were mostly tried only with parallel spins, so their net spin is undecided.", "known_error": "Against 60 measured levels of pairs, most of them in Si and none a deep one in an oxide, this method's HSE06 missed by 0.09 eV on average and by at most 0.42, so close levels or spins may be in the wrong order, and 14 of the 60 came out metastable or at or beyond a band's edge. Against 18 measured binding energies HSE06 missed by 0.21 eV on average and by at most 0.74, nearly always binding too strongly. Other functionals' values weren't checked against measurements. Levels in wide-gap oxides and nitrides are probably less sure, since they move with the share of exact exchange. The large cell moved about 95% of r²SCAN's levels and bindings by 0.09 eV or less, though it tends to move a layered host's further. Searching 61 defects again, with three times the random moves, found a lower state in HSE06 for 5 of them, by 0.2 to 0.5 eV, and at 7 of 183 stable charges.", "definitions": "The two parts are nearest neighbours of their kinds of site, and an interstitial lies beside its partner or on an atom beside it. A binding energy is the separate parts' energy less the pair's, so it's positive where they attract. At a fixed charge the parts share it in the cheapest way that their counted states allow, which may leave a hole (h⁺) or an electron (e⁻) to the crystal. At a given Fermi level each has its own stable charge, and electrons come and go at that level. A neutral defect is the lowest of its neutral state and its charged ones with their carriers given to the crystal, at the band's edge or self-trapped. Each charge has the lowest sites, shape and spin that were found for it, so a level may join states on unlike sites. Levels are thermodynamic. Stable charges, structures and unlabelled values are HSE06's. A level at or just beyond an edge is of a localised state, and may lie inside the real gap, above all where HSE06's is too narrow. Another functional's values are for the same charges, from its own valence band, and may lie outside its own gap. They're left out where no such state was obtained in it, or its lowest isn't counted. A state isn't counted if a carrier has over 30% of its weight spread on the far half of the atoms, so shallow, hydrogen-like levels are missing, and such a donor or acceptor shows as charged across the gap. Nor is one in which the host breaks down at an extreme charge, by joining its anions with more holes than the parts bring or by further atoms leaving their sites, though most that have a milder charge's shape do count, as do most pairs with v_O at +2. Such states weren't searched in full. A state's energy is its cell's less the perfect cell's, with its electrons exchanged at the valence band's top and no reservoir for its atoms. Its nearest atoms are in Å from its middle. An atom's moment is the spin in its share of the cell, which can be a neighbour's dangling bond's. A small v is a vacancy.", "notes_with_values_in_HSE06_unless_they_name_another_method": ["Some of these results are doubtful; see the notes after them."], "band_gap_eV": {"HSE06": 3.2, "r2SCAN": 2.35}, "binding_energies": {"at_fixed_charge": [{"reaction": "Ca_Ga(+1) + Mg_Ga(0) → Ca_Ga–Mg_Ga(+1)", "binding_eV": {"HSE06": 0.74}}, {"reaction": "Ca_Ga(0) + Mg_Ga(0) → Ca_Ga–Mg_Ga(0)", "binding_eV": {"HSE06": 0.52}}, {"reaction": "Ca_Ga(0) + Mg_Ga(-1) → Ca_Ga–Mg_Ga(-1)", "binding_eV": {"HSE06": 0.27, "r2SCAN": 0.15, "r2SCAN_in_the_large_cell": 0.17}}, {"reaction": "Ca_Ga(-1) + Mg_Ga(-1) → Ca_Ga–Mg_Ga(-2)", "binding_eV": {"HSE06": -0.52, "r2SCAN": -0.51, "r2SCAN_in_the_large_cell": -0.49}}], "by_fermi_level_in_HSE06": [{"fermi_level": "the valence band's top", "reaction": "Ca_Ga(+1) + Mg_Ga(0) → Ca_Ga–Mg_Ga(+1)", "binding_eV": {"HSE06": 0.74}}, {"fermi_level": "mid-gap", "reaction": "Ca_Ga(-1) + Mg_Ga(-1) → Ca_Ga–Mg_Ga(-2)", "binding_eV": {"HSE06": -0.52}}, {"fermi_level": "the conduction band's bottom", "reaction": "Ca_Ga(-1) + Mg_Ga(-1) → Ca_Ga–Mg_Ga(-2)", "binding_eV": {"HSE06": -0.52}}], "between_neutral_defects_in_HSE06": {"binding_eV": {"HSE06": 0.52}, "with_their_carriers_in_the_crystal": []}, "further_apart_in_r2SCAN": {"charge": -2, "about": "Some pairings beyond nearest neighbours, on the nearest pair's kinds of site, each relaxed once at its spin, with no search. A negative energy means that it's bound more strongly.", "pairings": [{"sites_apart_Å": 4.5, "energy_above_the_nearest_pair_eV": {"r2SCAN": -0.23}}, {"sites_apart_Å": 4.5, "energy_above_the_nearest_pair_eV": {"r2SCAN": -0.22}}, {"sites_apart_Å": 4.5, "energy_above_the_nearest_pair_eV": {"r2SCAN": -0.21}}]}}, "stable_charges_in_HSE06": [1, 0, -1, -2], "charge_transition_levels": [{"transition": "(+1/0)", "above_valence_band_eV": {"HSE06": 0.24, "r2SCAN": -0.77, "r2SCAN_in_the_large_cell": -0.8}, "below_conduction_band_in_HSE06_eV": 2.95}, {"transition": "(0/-1)", "above_valence_band_eV": {"HSE06": 0.38, "r2SCAN": 0.12, "r2SCAN_in_the_large_cell": 0.13}, "below_conduction_band_in_HSE06_eV": 2.81}, {"transition": "(-1/-2)", "above_valence_band_eV": {"HSE06": 1.28, "r2SCAN": 0.82, "r2SCAN_in_the_large_cell": 0.82}, "below_conduction_band_in_HSE06_eV": 1.92}], "parts_alone": {"Ca_Ga": {"stable_charges_in_HSE06": [1, 0, -1], "charge_transition_levels": [{"transition": "(+1/0)", "above_valence_band_eV": {"HSE06": 0.03}, "below_conduction_band_in_HSE06_eV": 3.17}, {"transition": "(0/-1)", "above_valence_band_eV": {"HSE06": 0.49, "r2SCAN": 0.16, "r2SCAN_in_the_large_cell": 0.16}, "below_conduction_band_in_HSE06_eV": 2.71}]}, "Mg_Ga": {"stable_charges_in_HSE06": [0, -1], "charge_transition_levels": [{"transition": "(0/-1)", "above_valence_band_eV": {"HSE06": 0.13}, "below_conduction_band_in_HSE06_eV": 3.07}]}}, "states": [{"method": "HSE06", "charge": 1, "stable_for_fermi_levels_eV": [0.0, 0.24], "net_spin_μB": 1, "structure": "One N lies between the sites, with 1 N at 1.38 Å, 1 Mg at 2.02 Å and 2 Ga at 2.03 to 2.05 Å. One Ca lies 0.37 Å from a 4-fold site of Ga, with 4 N at 2.23 to 2.57 Å. One Mg lies 0.44 Å from a 4-fold site of Ga, with 4 N at 1.93 to 2.14 Å. A 4-fold site of N is empty, 1.04 Å from the N, 4.58 Å from the Ca and 2.01 Å from the Mg. Its largest moments, in μB, are 0.41 on N and 0.40 on N.", "energy_eV": {"HSE06": 3828.942}, "of_which_Kumagai_Oba_correction_eV": 0.17, "nearest_atoms": ["N 0.78 -0.80 -0.54", "Ca -2.80 0.37 0.21", "Mg 0.34 0.83 0.59", "N -0.60 -0.75 -0.51", "N 0.11 2.52 -0.32", "N 0.10 0.54 2.49", "Ga 1.59 -2.40 0.40", "Ga 1.60 -0.41 -2.37", "N -4.80 -0.48 -0.31", "N -3.05 2.52 -0.31", "N -3.06 0.50 2.45", "Ga 3.62 0.72 0.52", "N 0.10 -3.38 -0.28"], "next_state_found": {"method": "HSE06", "higher_by_eV": {"HSE06": 0.32}, "net_spin_μB": 3, "structure": "One Mg lies on a 4-fold site of Ga, with 4 N at 2.00 to 2.10 Å. One Ca lies on a 4-fold site of Ga, with 5 N at 2.22 to 2.90 Å. Those two atoms are 3.14 Å apart. Its largest moments, in μB, are 0.79 on N, 0.74 on N, 0.73 on N and 0.14 on Ca."}}, {"method": "HSE06", "charge": 0, "stable_for_fermi_levels_eV": [0.24, 0.38], "net_spin_μB": 2, "structure": "One Mg lies on a 4-fold site of Ga, with 4 N at 2.00 to 2.09 Å. One Ca lies on a 4-fold site of Ga, with 4 N at 2.19 to 2.27 Å. Those two atoms are 3.16 Å apart. Its largest moments, in μB, are 0.80 on N, 0.74 on N and 0.10 on Ca.", "energy_eV": {"HSE06": 3829.187}, "of_which_Kumagai_Oba_correction_eV": 0, "nearest_atoms": ["Mg 0.82 -0.43 -1.28", "Ca -0.82 0.43 1.28", "N 2.48 0.56 -1.80", "N 0.78 -2.37 -1.79", "N -0.91 0.55 -1.70", "N 1.09 -0.60 0.79", "N -0.82 2.56 0.77", "N -0.81 0.49 3.53", "N -2.75 -0.61 0.71"], "next_state_found": {"method": "HSE06", "higher_by_eV": {"HSE06": 0.12}, "net_spin_μB": 2, "structure": "One Mg lies on a 4-fold site of Ga, with 4 N at 2.01 to 2.09 Å. One Ca lies on a 4-fold site of Ga, with 4 N at 2.19 to 2.35 Å. Those two atoms are 3.21 Å apart. Its largest moments, in μB, are 0.79 on N and 0.73 on N."}}, {"method": "HSE06", "charge": -1, "stable_for_fermi_levels_eV": [0.38, 1.28], "net_spin_μB": 1, "structure": "One Mg lies on a 4-fold site of Ga, with 4 N at 2.01 to 2.09 Å. One Ca lies on a 4-fold site of Ga, with 4 N at 2.21 to 2.26 Å. Those two atoms are 3.16 Å apart. Its largest moments, in μB, are 0.80 on N.", "energy_eV": {"HSE06": 3829.57}, "of_which_Kumagai_Oba_correction_eV": 0.157, "nearest_atoms": ["Mg 0.78 -0.45 -1.30", "Ca -0.78 0.45 1.30", "N 2.44 0.55 -1.82", "N 0.74 -2.39 -1.82", "N -0.94 0.54 -1.73", "N 1.10 -0.63 0.75", "N -2.66 -0.55 0.73", "N -0.85 2.58 0.74", "N -0.84 0.48 3.56"], "next_state_found": {"method": "HSE06", "higher_by_eV": {"HSE06": 0.06}, "net_spin_μB": 1, "structure": "One Ca lies on a 4-fold site of Ga, with 4 N at 2.20 to 2.26 Å. One Mg lies on a 4-fold site of Ga, with 4 N at 2.01 to 2.07 Å. Those two atoms are 3.21 Å apart. Its largest moments, in μB, are 0.78 on N."}}, {"method": "HSE06", "charge": -2, "stable_for_fermi_levels_eV": [1.28, 3.2], "net_spin_μB": 0, "structure": "One Ca lies on a 4-fold site of Ga, with 4 N at 2.18 to 2.26 Å. One Mg lies on a 4-fold site of Ga, with 4 N at 1.99 to 2.07 Å. Those two atoms are 3.18 Å apart.", "energy_eV": {"HSE06": 3830.847}, "of_which_Kumagai_Oba_correction_eV": 0.664, "nearest_atoms": ["Ca 0.82 -0.47 1.28", "Mg -0.82 0.47 -1.28", "N -1.01 0.58 0.70", "N -0.77 2.40 -1.92", "N -2.47 -0.53 -1.92", "N 0.91 -0.52 -1.85", "N 0.81 -2.60 0.62", "N 2.66 0.59 0.63", "N 0.81 -0.47 3.53"]}], "search": {"charges_tried": [-4, -3, -2, -1, 0, 1, 2, 3, 4], "r2SCAN_relaxations_in_the_small_cell": 476, "r2SCAN_relaxations_in_the_main_cell": 30, "HSE06_relaxations": 24}, "host_crystal": {"lattice": "relaxed in r²SCAN", "primitive_cell_Å": ["3.1830 0.0000 0.0000", "-1.5915 2.7566 0.0000", "0.0000 0.0000 5.1833"], "atoms_Å": ["Ga 0.0000 1.8377 0.0001", "Ga 1.5915 0.9189 2.5917", "N 0.0000 1.8377 1.9530", "N 1.5915 0.9189 4.5447"], "static_permittivity_in_r2SCAN_xx_yy_zz": [9.6, 9.6, 10.6], "supercells": {"small": {"atoms": 72, "nearest_image_Å": 9.9}, "main": {"atoms": 156, "nearest_image_Å": 12.6, "matrix": [[3, -1, 1], [-2, -3, 2], [1, -2, -2]], "k_point": [0.23, 0.27, 0.25]}, "large": {"atoms": 312, "nearest_image_Å": 16.4}}}, "notes_on_the_results": {"notes_with_values_in_HSE06_unless_they_name_another_method": ["Ca_Ga–Mg_Ga(+1) has more of the host's atoms off their sites than at -2, so its further carriers may be held by the rearranged host as much as by the defect."]}, "run_times": ["search of many r²SCAN relaxations, four at a time, in the small cell, 13 runs (72 atoms): 622 to 1,728 s each on 16 vCPUs (AMD EPYC).", "r²SCAN relaxation, in the main cell, 35 runs: 49 to 224 s each on 8 vCPUs (AMD EPYC, Intel Xeon).", "HSE06 band edges, in the primitive cell (4 atoms): 11 s on 32 vCPUs (AMD EPYC).", "r²SCAN band edges, in the primitive cell, 2 runs (4 atoms): 6 to 9 s each on 32 vCPUs (AMD EPYC).", "HSE06 relaxation, in the main cell, 25 runs: 6 to 30 s each on one H100.", "r²SCAN relaxation, in the large cell: 58 s on 32 vCPUs (AMD EPYC).", "r²SCAN relaxation, in the large cell, 4 runs: 6 to 12 s each on one H100."]}